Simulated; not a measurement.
{"material": "amorphous Dy₂O₃ on GaN", "family": "amorphous insulators on GaN and silicon carbide", "design": {"channel": "GaN", "host": "Dy", "guest": null, "share": 0.3, "nitrogen": 0}, "what": "one periodic stack of amorphous Dy₂O₃ and GaN(0001), with two interfaces", "formula": "Dy40Ga120H18N120O69", "method": "Quenched from the melt with the learned potential PET-MAD, and partly relaxed in r²SCAN (our DFT code) with the channel's inner planes held. The barriers use this stack's line-up, HSE06 edges for the channel, and dielectric-dependent PBE0 edges for the vibrating glass. The channel is two mirrored halves, whose backs are capped with hydrogen and face each other across a gap.", "check_against_measurements": {"summary": "Barriers for holes were compared with 18 photoemission values from three groups, mostly of simple oxides on GaN. A change of insulator within one group's values was 0.63 eV off, against 1.03 eV for predicting no change, but among the metal oxides alone it was hardly better than predicting no change. Barriers for electrons failed the same check (1.6 eV off, no better than no change), and oxynitrides, the interface's own dipole and the other properties are unchecked.", "properties": {"barrier for holes": {"bar": "missed, with an error in a change of 0.63 eV, where 0.5 was allowed and predicting no change gives 1.03", "least_change_taken_as_resolved": "0.65 eV"}}, "failed": {"barrier for electrons": "an error in a change of 1.63 eV, against a bar of 0.50 and 1.60 for predicting no change"}}, "known_limit": "Against 12 measured cases on GaN and SiC, ten of this method's conduction edges were within about 0.8 eV, as often high as low. MgO's was about 3 eV too low, and that of an oxide of Al and Ti 1.5 eV too high. So a change in the barrier for electrons between insulators was no better than predicting none. Where our DFT code holds a lanthanide's 4f shell in the core, it uses pslibrary's PAW files with an added f projector. That projector was set by agreement with VASP, so a repeat in VASP isn't wholly independent.", "caveats": ["The learned potential treated Dy as Y. DFT has Dy with its 4f shell in the core, so the edges leave out any 4f levels.", "By our own rule, a cell is partly crystallised if its cations' strongest Bragg peak is over half a perfect crystal's. Glassy ones have 0.15 to 0.4 of it, and some lie between.", "The hybrid's gaps of these glasses can miss those of real films by about 2 eV either way. Silica's is 9.9 eV against a measured 8.9 (Afanas'ev and Stesmans, 2000), and MgO's barriers on GaN are 2.3 eV for holes and 0.1 for electrons, against a measured 1.2 and 2.8 (Supardan and colleagues, 2019)."], "quench_ps": 13.8, "partly_crystallised": false, "strongest_bragg_peak_of_the_cations": 0.3, "barriers_ev": {"electrons": 1.088, "holes": 1.168}, "r2scan_gap_at_one_k_point_ev": 2.213, "largest_force_left_ev_angstrom": 0.084, "structure_from_learned_potential": {"lattice_angstrom": [[9.567, 5.524, 0.0], [-9.567, 5.524, 0.0], [0.0, 0.0, 45.979]], "sites_fractional": [["Ga", 0.0076, 0.5046, 0.6137], ["Ga", 0.1721, 0.835, 0.6094], ["Ga", 0.0091, 0.0059, 0.6108], ["Ga", 0.1776, 0.3415, 0.6107], ["Ga", 0.3381, 0.6702, 0.6102], ["Ga", 0.3401, 0.1722, 0.6086], ["Ga", 0.5119, 0.5062, 0.6094], ["Ga", 0.6791, 0.8437, 0.6098], ["Ga", 0.5094, 0.0013, 0.6092], ["Ga", 0.6703, 0.3254, 0.6102], ["Ga", 0.8433, 0.6723, 0.6106], ["Ga", 0.8437, 0.1722, 0.6106], ["N", 0.171, 0.6682, 0.5963], ["N", 0.3407, 0.0036, 0.5964], ["N", 0.1735, 0.1732, 0.5962], ["N", 0.3435, 0.5049, 0.5963], ["N", 0.5068, 0.8339, 0.596], ["N", 0.5088, 0.3379, 0.5959], ["N", 0.6771, 0.674, 0.5966], ["N", 0.8437, 0.0066, 0.5957], ["N", 0.6751, 0.1653, 0.5952], ["N", 0.8382, 0.5006, 0.598], ["N", 0.0067, 0.8378, 0.5962], ["N", 0.0098, 0.3411, 0.5973], ["Ga", 0.1666, 0.666, 0.554], ["Ga", 0.3342, 0.0002, 0.5537], ["Ga", 0.1669, 0.1674, 0.5538], ["Ga", 0.3343, 0.5004, 0.5539], ["Ga", 0.5008, 0.833, 0.5537], ["Ga", 0.5014, 0.3341, 0.5536], ["Ga", 0.6683, 0.6679, 0.5539], ["Ga", 0.8348, 0.0012, 0.5538], ["Ga", 0.668, 0.1665, 0.5534], ["Ga", 0.8344, 0.4999, 0.5548], ["Ga", 0.0005, 0.834, 0.5538], ["Ga", 0.0013, 0.335, 0.5546], ["N", 0.0, 0.5, 0.5398], ["N", 0.1667, 0.8333, 0.5398], ["N", 0.0, 0.0, 0.5398], ["N", 0.1667, 0.3333, 0.5398], ["N", 0.3333, 0.6667, 0.5398], ["N", 0.3333, 0.1667, 0.5398], ["N", 0.5, 0.5, 0.5398], ["N", 0.6667, 0.8333, 0.5398], ["N", 0.5, 0.0, 0.5398], ["N", 0.6667, 0.3333, 0.5398], ["N", 0.8333, 0.6667, 0.5398], ["N", 0.8333, 0.1667, 0.5398], ["Ga", 0.0, 0.5, 0.4972], ["Ga", 0.1667, 0.8333, 0.4972], ["Ga", 0.0, 0.0, 0.4972], ["Ga", 0.1667, 0.3333, 0.4972], ["Ga", 0.3333, 0.6667, 0.4972], ["Ga", 0.3333, 0.1667, 0.4972], ["Ga", 0.5, 0.5, 0.4972], ["Ga", 0.6667, 0.8333, 0.4972], ["Ga", 0.5, 0.0, 0.4972], ["Ga", 0.6667, 0.3333, 0.4972], ["Ga", 0.8333, 0.6667, 0.4972], ["Ga", 0.8333, 0.1667, 0.4972], ["N", 0.1667, 0.6667, 0.4833], ["N", 0.3333, 1.0, 0.4833], ["N", 0.1667, 0.1667, 0.4833], ["N", 0.3333, 0.5, 0.4833], ["N", 0.5, 0.8333, 0.4833], ["N", 0.5, 0.3333, 0.4833], ["N", 0.6667, 0.6667, 0.4833], ["N", 0.8333, 1.0, 0.4833], ["N", 0.6667, 0.1667, 0.4833], ["N", 0.8333, 0.5, 0.4833], ["N", 0.0, 0.8333, 0.4833], ["N", 1.0, 0.3333, 0.4833], ["Ga", 0.1667, 0.6667, 0.4408], ["Ga", 0.3333, 1.0, 0.4408], ["Ga", 0.1667, 0.1667, 0.4408], ["Ga", 0.3333, 0.5, 0.4408], ["Ga", 0.5, 0.8333, 0.4408], ["Ga", 0.5, 0.3333, 0.4408], ["Ga", 0.6667, 0.6667, 0.4408], ["Ga", 0.8333, 1.0, 0.4408], ["Ga", 0.6667, 0.1667, 0.4408], ["Ga", 0.8333, 0.5, 0.4408], ["Ga", 0.0, 0.8333, 0.4408], ["Ga", 1.0, 0.3333, 0.4408], ["N", 0.0, 0.5, 0.4268], ["N", 0.1667, 0.8333, 0.4268], ["N", 0.0, 0.0, 0.4268], ["N", 0.1667, 0.3333, 0.4268], ["N", 0.3333, 0.6667, 0.4268], ["N", 0.3333, 0.1667, 0.4268], ["N", 0.5, 0.5, 0.4268], ["N", 0.6667, 0.8333, 0.4268], ["N", 0.5, 0.0, 0.4268], ["N", 0.6667, 0.3333, 0.4268], ["N", 0.8333, 0.6667, 0.4268], ["N", 0.8333, 0.1667, 0.4268], ["Ga", 0.0, 0.5, 0.3843], ["Ga", 0.1667, 0.8333, 0.3843], ["Ga", 0.0, 0.0, 0.3843], ["Ga", 0.1667, 0.3333, 0.3843], ["Ga", 0.3333, 0.6667, 0.3843], ["Ga", 0.3333, 0.1667, 0.3843], ["Ga", 0.5, 0.5, 0.3843], ["Ga", 0.6667, 0.8333, 0.3843], ["Ga", 0.5, 0.0, 0.3843], ["Ga", 0.6667, 0.3333, 0.3843], ["Ga", 0.8333, 0.6667, 0.3843], ["Ga", 0.8333, 0.1667, 0.3843], ["N", 0.1667, 0.6667, 0.3704], ["N", 0.3333, 1.0, 0.3704], ["N", 0.1667, 0.1667, 0.3704], ["N", 0.3333, 0.5, 0.3704], ["N", 0.5, 0.8333, 0.3704], ["N", 0.5, 0.3333, 0.3704], ["N", 0.6667, 0.6667, 0.3704], ["N", 0.8333, 1.0, 0.3704], ["N", 0.6667, 0.1667, 0.3704], ["N", 0.8333, 0.5, 0.3704], ["N", 0.0, 0.8333, 0.3704], ["N", 1.0, 0.3333, 0.3704], ["H", 0.3333, 1.0, 0.3482], ["H", 0.1667, 0.1667, 0.3482], ["H", 0.3333, 0.5, 0.3482], ["H", 0.5, 0.8333, 0.3482], ["H", 0.6667, 0.6667, 0.3482], ["H", 0.6667, 0.1667, 0.3482], ["H", 0.8333, 0.5, 0.3482], ["H", 0.0, 0.8333, 0.3482], ["H", 1.0, 0.3333, 0.3482], ["Ga", 0.9997, 0.4996, 0.0081], ["Ga", 0.1617, 0.8372, 0.9993], ["Ga", 0.9922, 0.9971, 0.9994], ["Ga", 0.1592, 0.3242, 0.0], ["Ga", 0.3317, 0.67, 0.998], ["Ga", 0.3368, 0.1667, 0.0012], ["Ga", 0.4919, 0.5018, 0.9974], ["Ga", 0.667, 0.832, 0.9991], ["Ga", 0.4932, 0.9933, 0.0007], ["Ga", 0.6615, 0.3364, 0.0016], ["Ga", 0.8312, 0.6665, 0.9989], ["Ga", 0.8262, 0.1703, 0.0013], ["N", 0.1657, 0.67, 0.0133], ["N", 0.3301, 0.9972, 0.0148], ["N", 0.1643, 0.1615, 0.0137], ["N", 0.3242, 0.4986, 0.0126], ["N", 0.4981, 0.8288, 0.0139], ["N", 0.4963, 0.3391, 0.0144], ["N", 0.6621, 0.6621, 0.0131], ["N", 0.8293, 0.0034, 0.0138], ["N", 0.6578, 0.1662, 0.0146], ["N", 0.8329, 0.5006, 0.0147], ["N", 0.9943, 0.8325, 0.0142], ["N", 0.998, 0.332, 0.0154], ["Ga", 0.1694, 0.6696, 0.0569], ["Ga", 0.3333, 0.9999, 0.0567], ["Ga", 0.1663, 0.1653, 0.0562], ["Ga", 0.3328, 0.5002, 0.0555], ["Ga", 0.5003, 0.8326, 0.0562], ["Ga", 0.4991, 0.3347, 0.0565], ["Ga", 0.6655, 0.6656, 0.0557], ["Ga", 0.8327, 0.9997, 0.0562], ["Ga", 0.665, 0.1662, 0.0567], ["Ga", 0.8316, 0.5005, 0.0575], ["Ga", 0.9993, 0.8334, 0.0562], ["Ga", 0.0001, 0.3315, 0.0578], ["N", 0.0, 0.5, 0.0704], ["N", 0.1667, 0.8333, 0.0704], ["N", 0.0, 0.0, 0.0704], ["N", 0.1667, 0.3333, 0.0704], ["N", 0.3333, 0.6667, 0.0704], ["N", 0.3333, 0.1667, 0.0704], ["N", 0.5, 0.5, 0.0704], ["N", 0.6667, 0.8333, 0.0704], ["N", 0.5, 0.0, 0.0704], ["N", 0.6667, 0.3333, 0.0704], ["N", 0.8333, 0.6667, 0.0704], ["N", 0.8333, 0.1667, 0.0704], ["Ga", 0.0, 0.5, 0.113], ["Ga", 0.1667, 0.8333, 0.113], ["Ga", 0.0, 0.0, 0.113], ["Ga", 0.1667, 0.3333, 0.113], ["Ga", 0.3333, 0.6667, 0.113], ["Ga", 0.3333, 0.1667, 0.113], ["Ga", 0.5, 0.5, 0.113], ["Ga", 0.6667, 0.8333, 0.113], ["Ga", 0.5, 0.0, 0.113], ["Ga", 0.6667, 0.3333, 0.113], ["Ga", 0.8333, 0.6667, 0.113], ["Ga", 0.8333, 0.1667, 0.113], ["N", 0.1667, 0.6667, 0.1269], ["N", 0.3333, 1.0, 0.1269], ["N", 0.1667, 0.1667, 0.1269], ["N", 0.3333, 0.5, 0.1269], ["N", 0.5, 0.8333, 0.1269], ["N", 0.5, 0.3333, 0.1269], ["N", 0.6667, 0.6667, 0.1269], ["N", 0.8333, 1.0, 0.1269], ["N", 0.6667, 0.1667, 0.1269], ["N", 0.8333, 0.5, 0.1269], ["N", 0.0, 0.8333, 0.1269], ["N", 1.0, 0.3333, 0.1269], ["Ga", 0.1667, 0.6667, 0.1695], ["Ga", 0.3333, 1.0, 0.1695], ["Ga", 0.1667, 0.1667, 0.1695], ["Ga", 0.3333, 0.5, 0.1695], ["Ga", 0.5, 0.8333, 0.1695], ["Ga", 0.5, 0.3333, 0.1695], ["Ga", 0.6667, 0.6667, 0.1695], ["Ga", 0.8333, 1.0, 0.1695], ["Ga", 0.6667, 0.1667, 0.1695], ["Ga", 0.8333, 0.5, 0.1695], ["Ga", 0.0, 0.8333, 0.1695], ["Ga", 1.0, 0.3333, 0.1695], ["N", 0.0, 0.5, 0.1834], ["N", 0.1667, 0.8333, 0.1834], ["N", 0.0, 0.0, 0.1834], ["N", 0.1667, 0.3333, 0.1834], ["N", 0.3333, 0.6667, 0.1834], ["N", 0.3333, 0.1667, 0.1834], ["N", 0.5, 0.5, 0.1834], ["N", 0.6667, 0.8333, 0.1834], ["N", 0.5, 0.0, 0.1834], ["N", 0.6667, 0.3333, 0.1834], ["N", 0.8333, 0.6667, 0.1834], ["N", 0.8333, 0.1667, 0.1834], ["Ga", 0.0, 0.5, 0.2259], ["Ga", 0.1667, 0.8333, 0.2259], ["Ga", 0.0, 0.0, 0.2259], ["Ga", 0.1667, 0.3333, 0.2259], ["Ga", 0.3333, 0.6667, 0.2259], ["Ga", 0.3333, 0.1667, 0.2259], ["Ga", 0.5, 0.5, 0.2259], ["Ga", 0.6667, 0.8333, 0.2259], ["Ga", 0.5, 0.0, 0.2259], ["Ga", 0.6667, 0.3333, 0.2259], ["Ga", 0.8333, 0.6667, 0.2259], ["Ga", 0.8333, 0.1667, 0.2259], ["N", 0.1667, 0.6667, 0.2399], ["N", 0.3333, 1.0, 0.2399], ["N", 0.1667, 0.1667, 0.2399], ["N", 0.3333, 0.5, 0.2399], ["N", 0.5, 0.8333, 0.2399], ["N", 0.5, 0.3333, 0.2399], ["N", 0.6667, 0.6667, 0.2399], ["N", 0.8333, 1.0, 0.2399], ["N", 0.6667, 0.1667, 0.2399], ["N", 0.8333, 0.5, 0.2399], ["N", 0.0, 0.8333, 0.2399], ["N", 1.0, 0.3333, 0.2399], ["H", 0.3333, 1.0, 0.262], ["H", 0.1667, 0.1667, 0.262], ["H", 0.3333, 0.5, 0.262], ["H", 0.5, 0.8333, 0.262], ["H", 0.6667, 0.6667, 0.262], ["H", 0.6667, 0.1667, 0.262], ["H", 0.8333, 0.5, 0.262], ["H", 0.0, 0.8333, 0.262], ["H", 1.0, 0.3333, 0.262], ["O", 0.8217, 0.6861, 0.8129], ["O", 0.1762, 0.9144, 0.7744], ["Dy", 0.8426, 0.083, 0.7471], ["Dy", 0.862, 0.8538, 0.6791], ["O", 0.0983, 0.66, 0.8744], ["Dy", 0.5554, 0.9259, 0.8026], ["O", 0.1238, 0.2921, 0.9605], ["Dy", 0.7179, 0.5591, 0.7373], ["O", 0.8302, 0.4244, 0.8482], ["O", 0.1071, 0.4272, 0.8284], ["O", 0.8521, 0.5276, 0.7068], ["Dy", 0.603, 0.5305, 0.8103], ["O", 0.356, 0.8076, 0.8244], ["O", 0.8588, 0.1769, 0.6503], ["O", 0.5108, 0.9923, 0.6493], ["O", 0.9767, 0.9911, 0.9593], ["O", 0.3391, 0.6624, 0.65], ["O", 0.346, 0.1791, 0.6489], ["O", 0.3241, 0.6786, 0.9572], ["Dy", 0.545, 0.2028, 0.7399], ["O", 0.3881, 0.7392, 0.7678], ["O", 0.4497, 0.493, 0.9572], ["O", 0.6474, 0.7789, 0.8957], ["O", 0.3798, 0.815, 0.8984], ["O", 0.693, 0.103, 0.833], ["Dy", 0.1872, 0.5227, 0.6829], ["O", 0.5501, 0.5545, 0.7637], ["Dy", 0.5523, 0.7425, 0.7407], ["Dy", 0.2902, 0.5954, 0.8055], ["Dy", 0.1885, 0.7438, 0.9236], ["O", 0.2792, 0.5032, 0.8901], ["O", 0.2856, 0.2264, 0.9065], ["O", 0.0478, 0.5094, 0.9276], ["Dy", 0.0354, 0.6962, 0.6817], ["O", 0.3628, 0.2132, 0.7605], ["O", 0.0141, 0.0646, 0.7677], ["O", 0.8544, 0.6765, 0.6519], ["Dy", 0.6361, 0.1614, 0.9396], ["Dy", 0.0736, 0.2413, 0.8035], ["O", 0.8253, 0.2131, 0.9628], ["O", 0.9631, 0.997, 0.9014], ["Dy", 0.2897, 0.8366, 0.7455], ["Dy", 0.9116, 0.6549, 0.8568], ["O", 0.4904, 0.6433, 0.824], ["Dy", 0.348, 0.0086, 0.669], ["Dy", 0.5344, 0.8375, 0.9302], ["O", 0.5366, 0.5169, 0.6505], ["O", 0.9067, 0.2687, 0.7755], ["Dy", 0.4731, 0.3408, 0.9322], ["Dy", 0.1545, 0.0783, 0.8669], ["Dy", 0.2485, 0.4774, 0.9362], ["Dy", 0.1736, 0.0378, 0.9363], ["Dy", 0.9897, 0.9063, 0.8046], ["Dy", 0.9138, 0.3993, 0.7338], ["Dy", 0.2826, 0.8689, 0.8617], ["Dy", 0.3697, 0.3441, 0.6762], ["Dy", 0.1565, 0.0378, 0.7368], ["O", 0.2069, 0.1635, 0.8208], ["Dy", 0.5854, 0.2921, 0.8612], ["O", 0.1773, 0.839, 0.6495], ["Dy", 0.8042, 0.0406, 0.869], ["O", 0.3639, 0.1704, 0.9616], ["O", 0.6585, 0.2924, 0.6496], ["O", 0.4971, 0.9759, 0.9611], ["O", 0.2006, 0.3578, 0.6519], ["O", 0.9395, 0.0359, 0.8349], ["O", 0.3582, 0.0221, 0.7168], ["O", 0.5005, 0.0518, 0.7759], ["O", 0.6974, 0.8632, 0.6503], ["O", 0.7435, 0.402, 0.7628], ["O", 0.3831, 0.0988, 0.8528], ["Dy", 0.5211, 0.7007, 0.6728], ["O", 0.8544, 0.0235, 0.7028], ["O", 0.6389, 0.316, 0.9077], ["O", 0.843, 0.6567, 0.9596], ["O", 0.5315, 0.859, 0.7052], ["O", 0.5493, 0.3811, 0.7105], ["O", 0.6799, 0.8212, 0.9598], ["O", 0.0381, 0.3414, 0.709], ["O", 0.5722, 0.3111, 0.8128], ["O", 0.7075, 0.0454, 0.9139], ["O", 0.3777, 0.5322, 0.7054], ["Dy", 0.6854, 0.0587, 0.6794], ["O", 0.1613, 0.8528, 0.9601], ["Dy", 0.7728, 0.306, 0.8066], ["Dy", 0.3434, 0.3873, 0.7438], ["O", 0.2125, 0.2184, 0.7086], ["O", 0.1893, 0.9265, 0.9006], ["O", 0.2348, 0.413, 0.778], ["O", 0.7283, 0.1911, 0.7209], ["Dy", 0.8202, 0.8004, 0.9271], ["Dy", 0.3595, 0.1154, 0.8031], ["Dy", 0.7009, 0.4708, 0.6708], ["O", 0.0251, 0.5247, 0.6537], ["O", 0.5718, 0.4815, 0.8594], ["O", 0.9544, 0.2367, 0.8887], ["O", 0.6861, 0.697, 0.7074], ["O", 0.0861, 0.8737, 0.8426], ["Dy", 0.8398, 0.498, 0.9315], ["O", 0.8425, 0.6444, 0.901], ["Dy", 0.4853, 0.6124, 0.8705], ["O", 0.6624, 0.3562, 0.9621], ["Dy", 0.0276, 0.1869, 0.6766], ["Dy", 0.0618, 0.448, 0.8728], ["Dy", 0.9371, 0.1495, 0.9327], ["O", 0.1554, 0.6578, 0.7161], ["O", 0.6918, 0.9039, 0.7702], ["O", 0.028, 0.8607, 0.7079], ["O", 0.0162, 0.0145, 0.6505]]}, "structure_after_r2scan": {"lattice_angstrom": [[9.567, 5.524, 0.0], [-9.567, 5.524, 0.0], [0.0, 0.0, 45.979]], "sites_fractional": [["Ga", 0.0042, 0.5016, 0.6131], ["Ga", 0.1689, 0.8319, 0.6093], ["Ga", 0.0052, 0.0021, 0.6109], ["Ga", 0.1735, 0.338, 0.6106], ["Ga", 0.3342, 0.667, 0.6102], ["Ga", 0.3374, 0.1691, 0.6088], ["Ga", 0.5077, 0.5027, 0.6092], ["Ga", 0.6757, 0.8408, 0.6099], ["Ga", 0.5052, 0.9991, 0.6096], ["Ga", 0.6682, 0.3234, 0.61], ["Ga", 0.8393, 0.6687, 0.6105], ["Ga", 0.84, 0.1688, 0.6105], ["N", 0.1682, 0.6657, 0.5961], ["N", 0.3372, 0.0008, 0.5963], ["N", 0.1705, 0.17, 0.5964], ["N", 0.3398, 0.5019, 0.5963], ["N", 0.5037, 0.8319, 0.5963], ["N", 0.5057, 0.3349, 0.5959], ["N", 0.6736, 0.6711, 0.5966], ["N", 0.8406, 0.0035, 0.5957], ["N", 0.6717, 0.1624, 0.5953], ["N", 0.8356, 0.4985, 0.5976], ["N", 0.0034, 0.8346, 0.5963], ["N", 0.0065, 0.3379, 0.5972], ["Ga", 0.1663, 0.6659, 0.554], ["Ga", 0.3339, 0.9999, 0.5538], ["Ga", 0.1666, 0.1672, 0.554], ["Ga", 0.3339, 0.5001, 0.5539], ["Ga", 0.5004, 0.8329, 0.5539], ["Ga", 0.501, 0.3337, 0.5537], ["Ga", 0.6679, 0.6677, 0.554], ["Ga", 0.8344, 0.0008, 0.5538], ["Ga", 0.6675, 0.166, 0.5535], ["Ga", 0.8341, 0.4999, 0.5547], ["Ga", 0.0002, 0.8337, 0.5539], ["Ga", 0.0009, 0.3344, 0.5545], ["N", 0.0, 0.5, 0.5398], ["N", 0.1667, 0.8333, 0.5398], ["N", 0.0, 0.0, 0.5398], ["N", 0.1667, 0.3333, 0.5398], ["N", 0.3333, 0.6667, 0.5398], ["N", 0.3333, 0.1667, 0.5398], ["N", 0.5, 0.5, 0.5398], ["N", 0.6667, 0.8333, 0.5398], ["N", 0.5, 0.0, 0.5398], ["N", 0.6667, 0.3333, 0.5398], ["N", 0.8333, 0.6667, 0.5398], ["N", 0.8333, 0.1667, 0.5398], ["Ga", 0.0, 0.5, 0.4972], ["Ga", 0.1667, 0.8333, 0.4972], ["Ga", 0.0, 0.0, 0.4972], ["Ga", 0.1667, 0.3333, 0.4972], ["Ga", 0.3333, 0.6667, 0.4972], ["Ga", 0.3333, 0.1667, 0.4972], ["Ga", 0.5, 0.5, 0.4972], ["Ga", 0.6667, 0.8333, 0.4972], ["Ga", 0.5, 0.0, 0.4972], ["Ga", 0.6667, 0.3333, 0.4972], ["Ga", 0.8333, 0.6667, 0.4972], ["Ga", 0.8333, 0.1667, 0.4972], ["N", 0.1667, 0.6667, 0.4833], ["N", 0.3333, 1.0, 0.4833], ["N", 0.1667, 0.1667, 0.4833], ["N", 0.3333, 0.5, 0.4833], ["N", 0.5, 0.8333, 0.4833], ["N", 0.5, 0.3333, 0.4833], ["N", 0.6667, 0.6667, 0.4833], ["N", 0.8333, 1.0, 0.4833], ["N", 0.6667, 0.1667, 0.4833], ["N", 0.8333, 0.5, 0.4833], ["N", 0.0, 0.8333, 0.4833], ["N", 1.0, 0.3333, 0.4833], ["Ga", 0.1667, 0.6667, 0.4408], ["Ga", 0.3333, 1.0, 0.4408], ["Ga", 0.1667, 0.1667, 0.4408], ["Ga", 0.3333, 0.5, 0.4408], ["Ga", 0.5, 0.8333, 0.4408], ["Ga", 0.5, 0.3333, 0.4408], ["Ga", 0.6667, 0.6667, 0.4408], ["Ga", 0.8333, 1.0, 0.4408], ["Ga", 0.6667, 0.1667, 0.4408], ["Ga", 0.8333, 0.5, 0.4408], ["Ga", 0.0, 0.8333, 0.4408], ["Ga", 1.0, 0.3333, 0.4408], ["N", 0.0, 0.5, 0.4268], ["N", 0.1667, 0.8333, 0.4268], ["N", 0.0, 0.0, 0.4268], ["N", 0.1667, 0.3333, 0.4268], ["N", 0.3333, 0.6667, 0.4268], ["N", 0.3333, 0.1667, 0.4268], ["N", 0.5, 0.5, 0.4268], ["N", 0.6667, 0.8333, 0.4268], ["N", 0.5, 0.0, 0.4268], ["N", 0.6667, 0.3333, 0.4268], ["N", 0.8333, 0.6667, 0.4268], ["N", 0.8333, 0.1667, 0.4268], ["Ga", 0.0, 0.5, 0.3843], ["Ga", 0.1667, 0.8333, 0.3843], ["Ga", 0.0, 0.0, 0.3843], ["Ga", 0.1667, 0.3333, 0.3843], ["Ga", 0.3333, 0.6667, 0.3843], ["Ga", 0.3333, 0.1667, 0.3843], ["Ga", 0.5, 0.5, 0.3843], ["Ga", 0.6667, 0.8333, 0.3843], ["Ga", 0.5, 0.0, 0.3843], ["Ga", 0.6667, 0.3333, 0.3843], ["Ga", 0.8333, 0.6667, 0.3843], ["Ga", 0.8333, 0.1667, 0.3843], ["N", 0.1667, 0.6667, 0.3704], ["N", 0.3333, 1.0, 0.3704], ["N", 0.1667, 0.1667, 0.3704], ["N", 0.3333, 0.5, 0.3704], ["N", 0.5, 0.8333, 0.3704], ["N", 0.5, 0.3333, 0.3704], ["N", 0.6667, 0.6667, 0.3704], ["N", 0.8333, 1.0, 0.3704], ["N", 0.6667, 0.1667, 0.3704], ["N", 0.8333, 0.5, 0.3704], ["N", 0.0, 0.8333, 0.3704], ["N", 1.0, 0.3333, 0.3704], ["H", 0.3333, 1.0, 0.3482], ["H", 0.1667, 0.1667, 0.3482], ["H", 0.3333, 0.5, 0.3482], ["H", 0.5, 0.8333, 0.3482], ["H", 0.6667, 0.6667, 0.3482], ["H", 0.6667, 0.1667, 0.3482], ["H", 0.8333, 0.5, 0.3482], ["H", 0.0, 0.8333, 0.3482], ["H", 1.0, 0.3333, 0.3482], ["Ga", 0.9987, 0.4991, 0.0074], ["Ga", 0.1612, 0.8365, 0.9989], ["Ga", 0.9916, 0.9964, 0.9991], ["Ga", 0.1581, 0.3227, 0.0], ["Ga", 0.3314, 0.6708, 0.9982], ["Ga", 0.3353, 0.1658, 0.001], ["Ga", 0.4913, 0.5014, 0.9973], ["Ga", 0.6667, 0.8312, 0.9986], ["Ga", 0.4927, 0.9937, 0.0001], ["Ga", 0.6609, 0.3366, 0.0013], ["Ga", 0.831, 0.6661, 0.9983], ["Ga", 0.826, 0.1703, 0.0011], ["N", 0.165, 0.6697, 0.0133], ["N", 0.3298, 0.9968, 0.0145], ["N", 0.1634, 0.1606, 0.0137], ["N", 0.3236, 0.4985, 0.0124], ["N", 0.4988, 0.8299, 0.0136], ["N", 0.4954, 0.3386, 0.0142], ["N", 0.6622, 0.6621, 0.0129], ["N", 0.8287, 0.0027, 0.0135], ["N", 0.6573, 0.1662, 0.0143], ["N", 0.8322, 0.5005, 0.0145], ["N", 0.9939, 0.832, 0.0139], ["N", 0.9975, 0.3318, 0.0152], ["Ga", 0.169, 0.6695, 0.0567], ["Ga", 0.3332, 0.9997, 0.0565], ["Ga", 0.1661, 0.1651, 0.0562], ["Ga", 0.3326, 0.5001, 0.0554], ["Ga", 0.5006, 0.833, 0.056], ["Ga", 0.4989, 0.3347, 0.0563], ["Ga", 0.6657, 0.6656, 0.0555], ["Ga", 0.8326, 0.9996, 0.056], ["Ga", 0.6648, 0.1661, 0.0565], ["Ga", 0.8316, 0.5007, 0.0573], ["Ga", 0.9991, 0.8333, 0.056], ["Ga", 0.0001, 0.3317, 0.0576], ["N", 0.0, 0.5, 0.0704], ["N", 0.1667, 0.8333, 0.0704], ["N", 0.0, 0.0, 0.0704], ["N", 0.1667, 0.3333, 0.0704], ["N", 0.3333, 0.6667, 0.0704], ["N", 0.3333, 0.1667, 0.0704], ["N", 0.5, 0.5, 0.0704], ["N", 0.6667, 0.8333, 0.0704], ["N", 0.5, 0.0, 0.0704], ["N", 0.6667, 0.3333, 0.0704], ["N", 0.8333, 0.6667, 0.0704], ["N", 0.8333, 0.1667, 0.0704], ["Ga", 0.0, 0.5, 0.113], ["Ga", 0.1667, 0.8333, 0.113], ["Ga", 0.0, 0.0, 0.113], ["Ga", 0.1667, 0.3333, 0.113], ["Ga", 0.3333, 0.6667, 0.113], ["Ga", 0.3333, 0.1667, 0.113], ["Ga", 0.5, 0.5, 0.113], ["Ga", 0.6667, 0.8333, 0.113], ["Ga", 0.5, 0.0, 0.113], ["Ga", 0.6667, 0.3333, 0.113], ["Ga", 0.8333, 0.6667, 0.113], ["Ga", 0.8333, 0.1667, 0.113], ["N", 0.1667, 0.6667, 0.1269], ["N", 0.3333, 1.0, 0.1269], ["N", 0.1667, 0.1667, 0.1269], ["N", 0.3333, 0.5, 0.1269], ["N", 0.5, 0.8333, 0.1269], ["N", 0.5, 0.3333, 0.1269], ["N", 0.6667, 0.6667, 0.1269], ["N", 0.8333, 1.0, 0.1269], ["N", 0.6667, 0.1667, 0.1269], ["N", 0.8333, 0.5, 0.1269], ["N", 0.0, 0.8333, 0.1269], ["N", 1.0, 0.3333, 0.1269], ["Ga", 0.1667, 0.6667, 0.1695], ["Ga", 0.3333, 1.0, 0.1695], ["Ga", 0.1667, 0.1667, 0.1695], ["Ga", 0.3333, 0.5, 0.1695], ["Ga", 0.5, 0.8333, 0.1695], ["Ga", 0.5, 0.3333, 0.1695], ["Ga", 0.6667, 0.6667, 0.1695], ["Ga", 0.8333, 1.0, 0.1695], ["Ga", 0.6667, 0.1667, 0.1695], ["Ga", 0.8333, 0.5, 0.1695], ["Ga", 0.0, 0.8333, 0.1695], ["Ga", 1.0, 0.3333, 0.1695], ["N", 0.0, 0.5, 0.1834], ["N", 0.1667, 0.8333, 0.1834], ["N", 0.0, 0.0, 0.1834], ["N", 0.1667, 0.3333, 0.1834], ["N", 0.3333, 0.6667, 0.1834], ["N", 0.3333, 0.1667, 0.1834], ["N", 0.5, 0.5, 0.1834], ["N", 0.6667, 0.8333, 0.1834], ["N", 0.5, 0.0, 0.1834], ["N", 0.6667, 0.3333, 0.1834], ["N", 0.8333, 0.6667, 0.1834], ["N", 0.8333, 0.1667, 0.1834], ["Ga", 0.0, 0.5, 0.2259], ["Ga", 0.1667, 0.8333, 0.2259], ["Ga", 0.0, 0.0, 0.2259], ["Ga", 0.1667, 0.3333, 0.2259], ["Ga", 0.3333, 0.6667, 0.2259], ["Ga", 0.3333, 0.1667, 0.2259], ["Ga", 0.5, 0.5, 0.2259], ["Ga", 0.6667, 0.8333, 0.2259], ["Ga", 0.5, 0.0, 0.2259], ["Ga", 0.6667, 0.3333, 0.2259], ["Ga", 0.8333, 0.6667, 0.2259], ["Ga", 0.8333, 0.1667, 0.2259], ["N", 0.1667, 0.6667, 0.2399], ["N", 0.3333, 1.0, 0.2399], ["N", 0.1667, 0.1667, 0.2399], ["N", 0.3333, 0.5, 0.2399], ["N", 0.5, 0.8333, 0.2399], ["N", 0.5, 0.3333, 0.2399], ["N", 0.6667, 0.6667, 0.2399], ["N", 0.8333, 1.0, 0.2399], ["N", 0.6667, 0.1667, 0.2399], ["N", 0.8333, 0.5, 0.2399], ["N", 0.0, 0.8333, 0.2399], ["N", 1.0, 0.3333, 0.2399], ["H", 0.3333, 1.0, 0.262], ["H", 0.1667, 0.1667, 0.262], ["H", 0.3333, 0.5, 0.262], ["H", 0.5, 0.8333, 0.262], ["H", 0.6667, 0.6667, 0.262], ["H", 0.6667, 0.1667, 0.262], ["H", 0.8333, 0.5, 0.262], ["H", 0.0, 0.8333, 0.262], ["H", 1.0, 0.3333, 0.262], ["O", 0.8114, 0.6848, 0.8127], ["O", 0.163, 0.9051, 0.7745], ["Dy", 0.8306, 0.0773, 0.7474], ["Dy", 0.853, 0.8458, 0.6799], ["O", 0.0861, 0.6476, 0.8739], ["Dy", 0.5468, 0.9135, 0.8033], ["O", 0.1236, 0.2892, 0.9605], ["Dy", 0.701, 0.5467, 0.7374], ["O", 0.7927, 0.4118, 0.8451], ["O", 0.1144, 0.4261, 0.8303], ["O", 0.8391, 0.5195, 0.7068], ["Dy", 0.5923, 0.5339, 0.8106], ["O", 0.3356, 0.8059, 0.8212], ["O", 0.8518, 0.1684, 0.6501], ["O", 0.5008, 0.9903, 0.6497], ["O", 0.9744, 0.9881, 0.9591], ["O", 0.3292, 0.6542, 0.6499], ["O", 0.341, 0.1723, 0.6492], ["O", 0.3249, 0.6818, 0.9575], ["Dy", 0.534, 0.1926, 0.7401], ["O", 0.3738, 0.7364, 0.7662], ["O", 0.448, 0.4917, 0.9573], ["O", 0.6482, 0.7852, 0.895], ["O", 0.3748, 0.7969, 0.8963], ["O", 0.6836, 0.0799, 0.8337], ["Dy", 0.1755, 0.5118, 0.6828], ["O", 0.5341, 0.5464, 0.7636], ["Dy", 0.5386, 0.7349, 0.7402], ["Dy", 0.2802, 0.5927, 0.8044], ["Dy", 0.1867, 0.7384, 0.9231], ["O", 0.2773, 0.4956, 0.8919], ["O", 0.2878, 0.2164, 0.9053], ["O", 0.0464, 0.5055, 0.9282], ["Dy", 0.0221, 0.6845, 0.6809], ["O", 0.3498, 0.2011, 0.7598], ["O", 0.0028, 0.0601, 0.7678], ["O", 0.8447, 0.6687, 0.6518], ["Dy", 0.6384, 0.1641, 0.9392], ["Dy", 0.06, 0.2365, 0.8042], ["O", 0.8263, 0.2133, 0.9626], ["O", 0.9647, 0.9934, 0.902], ["Dy", 0.2562, 0.8138, 0.7445], ["Dy", 0.8997, 0.6414, 0.8556], ["O", 0.4854, 0.6585, 0.8231], ["Dy", 0.3356, 0.9997, 0.6704], ["Dy", 0.5334, 0.8394, 0.9301], ["O", 0.5268, 0.5099, 0.6503], ["O", 0.8919, 0.2625, 0.7761], ["Dy", 0.4683, 0.337, 0.9323], ["Dy", 0.1451, 0.0691, 0.8665], ["Dy", 0.2486, 0.4787, 0.9378], ["Dy", 0.1701, 0.032, 0.9356], ["Dy", 0.9819, 0.9036, 0.8052], ["Dy", 0.9015, 0.3912, 0.7338], ["Dy", 0.2709, 0.8598, 0.8608], ["Dy", 0.3601, 0.3371, 0.6765], ["Dy", 0.145, 0.0312, 0.7376], ["O", 0.1911, 0.1507, 0.8198], ["Dy", 0.5635, 0.2988, 0.8614], ["O", 0.1704, 0.8314, 0.6494], ["Dy", 0.7947, 0.0311, 0.8693], ["O", 0.3581, 0.1674, 0.9614], ["O", 0.658, 0.2918, 0.6492], ["O", 0.4959, 0.9785, 0.9603], ["O", 0.1912, 0.3491, 0.6519], ["O", 0.934, 0.0296, 0.836], ["O", 0.3465, 0.0051, 0.7184], ["O", 0.5318, 0.0828, 0.7812], ["O", 0.69, 0.8568, 0.6504], ["O", 0.7234, 0.387, 0.762], ["O", 0.3696, 0.0904, 0.8526], ["Dy", 0.5119, 0.6933, 0.6727], ["O", 0.8451, 0.015, 0.7032], ["O", 0.6348, 0.3166, 0.9073], ["O", 0.8423, 0.6555, 0.959], ["O", 0.5242, 0.8512, 0.7041], ["O", 0.5365, 0.371, 0.7105], ["O", 0.6761, 0.8172, 0.9592], ["O", 0.0253, 0.3308, 0.709], ["O", 0.5441, 0.3112, 0.8132], ["O", 0.7073, 0.044, 0.9146], ["O", 0.3662, 0.5229, 0.7053], ["Dy", 0.6773, 0.0523, 0.6793], ["O", 0.1609, 0.8493, 0.9596], ["Dy", 0.7299, 0.2754, 0.8047], ["Dy", 0.33, 0.3774, 0.744], ["O", 0.2025, 0.2091, 0.7084], ["O", 0.1838, 0.9151, 0.9005], ["O", 0.2198, 0.4062, 0.7777], ["O", 0.7178, 0.1832, 0.7203], ["Dy", 0.8176, 0.7982, 0.9263], ["Dy", 0.3484, 0.1072, 0.8035], ["Dy", 0.6889, 0.4641, 0.6711], ["O", 0.0177, 0.5174, 0.653], ["O", 0.5542, 0.49, 0.8592], ["O", 0.9507, 0.2302, 0.8884], ["O", 0.674, 0.687, 0.7071], ["O", 0.0764, 0.8639, 0.8428], ["Dy", 0.836, 0.4963, 0.9306], ["O", 0.8331, 0.6385, 0.9001], ["Dy", 0.4756, 0.6264, 0.8702], ["O", 0.6602, 0.356, 0.9619], ["Dy", 0.0183, 0.1774, 0.677], ["Dy", 0.0698, 0.4429, 0.8745], ["Dy", 0.9366, 0.1469, 0.9323], ["O", 0.1313, 0.6363, 0.7161], ["O", 0.6795, 0.895, 0.7694], ["O", 0.0257, 0.8546, 0.7076], ["O", 0.007, 0.0048, 0.6506]]}, "definitions": "The barrier for holes is the channel's valence edge less the insulator's, and that for electrons is the insulator's conduction edge less the channel's. By our own rule, the glass's valence edge passes over one filled level for every 20 anions, which in oxides usually puts it 0.2 to 0.7 eV under the highest, and with nitrogen can put it further. Its conduction edge passes over up to as many empty levels that are spread over fewer than ten atoms.", "run_times": ["r²SCAN and HSE06 on the channel's crystal in our DFT code (4 atoms): 11 s on 16 vCPUs (Intel Xeon).", "melt, quench and vibrations of the glass with PET-MAD, 6 runs (95 atoms): 777 to 1,627 s each on 4 vCPUs (Intel Xeon).", "r²SCAN relaxation of the glass in our DFT code, 6 runs (95 atoms): 201 to 545 s each on 16 vCPUs (AMD EPYC, Intel Xeon).", "levels of the glass in our DFT code, once with HSE06 and twice with dielectric-dependent PBE0, 6 runs (95 atoms): 200 to 329 s each on 16 vCPUs (AMD EPYC).", "melt and quench of the insulator on the channel with PET-MAD, 10 runs (277 atoms): 1,134 to 7,802 s each on 16 vCPUs (AMD EPYC).", "r²SCAN relaxation of the stack in our DFT code, 10 runs (367 atoms): 356 to 1,634 s each on 16 vCPUs (AMD EPYC, Intel Xeon)."]}